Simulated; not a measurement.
{"formula": "Bi2GeTe4", "space_group": "R-3m", "property": "a calculation that gave no result", "of": {"calculation": "the electrons' response", "settings": {"functional": "hse06"}}, "method": {"name": "the electrons' response in HSE06, for the crystal as relaxed in r²SCAN+rVV10", "program": "dft"}, "notes": ["The remaining notes are on the crystal's structure and ground state.", "Without spin–orbit coupling, the gap in r²SCAN+rVV10 of a compound of Pb, Bi or Po can be far wider than the real one, as it is in PbTe and Bi₂Te₃.", "With spin–orbit coupling a gap in r²SCAN+rVV10 is usually too narrow, so it needn't be nearer the real one than the gap without."], "structure": {"cell": {"a": 4.335, "c": 41.924}, "sites": [["Bi", "6c", 0, 0, 0.4225], ["Ge", "3a", 0, 0, 0], ["Te", "6c", 0, 0, 0.1308], ["Te", "6c", 0, 0, 0.294]], "relaxed_in": "r²SCAN+rVV10", "starting_structure": "a calculated one from the Materials Project"}, "ground_state": {"method": "r²SCAN+rVV10", "program": "dft", "energy_above_hull_meV_per_atom": 22, "magnetic_order": "none"}, "notes_on_the_results": {"notes": ["It was stopped before it finished."]}, "run_times": {"this_calculation": ["HSE06 single point (7 atoms, 49 k-points): 30 s on 16 vCPUs (AMD EPYC).", "HSE06 DFPT permittivity and Born charges with their ground state (7 atoms, 49 k-points): 22 min on 16 vCPUs (AMD EPYC).", "HSE06 DFPT permittivity and Born charges with their ground state, unfinished (7 atoms, 128 k-points): 5.0 h on 16 vCPUs (AMD EPYC).", "Together these used 86 vCPU-hours."]}}